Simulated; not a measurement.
{"formula": "CsAlSi3O8", "space_group": "P-1", "property": "electric field gradients and quadrupole couplings", "method": {"name": "r²SCAN", "program": "dft", "known_error": "In our tests on 74 crystals, 83 quadrupole couplings of various elements lay typically 10% from the measured ones, and within 25% four times in five, though small ones can be far off."}, "notes": ["The gradients are for atoms at rest. Vzz is the tensor's principal value of largest size. A coupling is the size of eQVzz/h, for the isotope's tabulated quadrupole moment Q (Stone, IAEA, INDC(NDS)-0833, 2021). A site's number counts its element's sites in the structure's order.", "The remaining notes are on the crystal's structure and ground state.", "The gap in r²SCAN is typically 20 to 30% too narrow, by our tests."], "caution": "Some of these results are doubtful; see the notes after them.", "structure": {"cell": {"a": 7.319, "b": 7.81, "c": 8.038, "alpha": 109.15, "beta": 105.25, "gamma": 104.8}, "sites": [["Cs", "2i", 0.1609, 0.3053, 0.3015], ["Al", "2i", 0.2161, 0.8125, 0.2078], ["Si", "2i", 0.2319, 0.206, 0.8218], ["Si", "2i", 0.3385, 0.6126, 0.8609], ["Si", "2i", 0.3485, 0.8545, 0.6182], ["O", "2i", 0.0182, 0.1578, 0.8471], ["O", "2i", 0.2186, 0.6512, -0.0006], ["O", "2i", 0.236, 0.0093, 0.6734], ["O", "2i", 0.2598, 0.7368, 0.3909], ["O", "2i", 0.2767, 0.3767, 0.7452], ["O", "2i", 0.2764, 0.6897, 0.6975], ["O", "2i", 0.4085, 0.0396, 0.2859], ["O", "2i", 0.4142, 0.2855, 0.0288]], "relaxed_in": "r²SCAN", "starting_structure": "a guess, made by putting other elements into another crystal's structure, and relaxing or resizing it with learned potentials"}, "values": {"sites": {"Cs": {"Vzz_1e21_V_per_m2": 8.21, "asymmetry": 0.99, "isotope": "133Cs", "quadrupole_coupling_size_MHz": 0.681, "highest_NQR_line_MHz": 0.131}, "Al": {"Vzz_1e21_V_per_m2": 0.91, "asymmetry": 0.79, "Vzz_axis": "at 42° to its shortest bond (to O)", "isotope": "27Al", "quadrupole_coupling_size_MHz": 3.23, "highest_NQR_line_MHz": 0.884}, "Si1": {"Vzz_1e21_V_per_m2": -2.05, "asymmetry": 0.91}, "Si2": {"Vzz_1e21_V_per_m2": -1.82, "asymmetry": 0.25}, "Si3": {"Vzz_1e21_V_per_m2": -2.73, "asymmetry": 0.67}, "O1": {"Vzz_1e21_V_per_m2": 6.64, "asymmetry": 0.22, "isotope": "17O", "quadrupole_coupling_size_MHz": 4.11, "highest_NQR_line_MHz": 1.22}, "O2": {"Vzz_1e21_V_per_m2": 6.53, "asymmetry": 0.04, "isotope": "17O", "quadrupole_coupling_size_MHz": 4.04, "highest_NQR_line_MHz": 1.21}, "O3": {"Vzz_1e21_V_per_m2": 9.13, "asymmetry": 0.06, "isotope": "17O", "quadrupole_coupling_size_MHz": 5.65, "highest_NQR_line_MHz": 1.7}, "O4": {"Vzz_1e21_V_per_m2": 6.25, "asymmetry": 0.26, "isotope": "17O", "quadrupole_coupling_size_MHz": 3.87, "highest_NQR_line_MHz": 1.14}, "O5": {"Vzz_1e21_V_per_m2": 8.12, "asymmetry": 0.42, "isotope": "17O", "quadrupole_coupling_size_MHz": 5.03, "highest_NQR_line_MHz": 1.46}, "O6": {"Vzz_1e21_V_per_m2": 8.82, "asymmetry": 0.07, "isotope": "17O", "quadrupole_coupling_size_MHz": 5.46, "highest_NQR_line_MHz": 1.64}, "O7": {"Vzz_1e21_V_per_m2": 6.38, "asymmetry": 0.22, "isotope": "17O", "quadrupole_coupling_size_MHz": 3.95, "highest_NQR_line_MHz": 1.17}, "O8": {"Vzz_1e21_V_per_m2": 8.7, "asymmetry": 0.2, "isotope": "17O", "quadrupole_coupling_size_MHz": 5.39, "highest_NQR_line_MHz": 1.6}}}, "ground_state": {"method": "r²SCAN", "program": "dft", "energy_above_hull_meV_per_atom": 1, "magnetic_order": "none"}, "notes_on_the_results": {"notes": ["By Löwdin's projections, Al's p orbital along the axis of Vzz holds 0.38 electrons, and the two across it 0.38 each on average. These counts move charge from anions to cations, so they compare only between sites with like neighbours, and to about 0.03 electron. In our tests an imbalance of under 0.2 electron followed the gradient poorly.", "Where the asymmetry is near 1, Vzz's sign and axis say little."]}, "run_times": {"this_property": ["r²SCAN single point with electric field gradients (26 atoms, 120 k-points): 9 s on 16 vCPUs (AMD EPYC).", "r²SCAN single point (26 atoms, 120 k-points): 14 s on 16 vCPUs (AMD EPYC).", "Together these used 6.1 vCPU-minutes."]}}